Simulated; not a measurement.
{"material": "amorphous SiO₂/largely crystalline HfO₂ with an oxide layer of 75% Ce and 25% Tc", "family": "dipole layers between amorphous silica and largely crystalline hafnia", "design": {"dopant": "Ce", "codopant": "Tc", "share": 25}, "added_cations_1e14_per_cm2": {"Ce": 5.44, "Tc": 1.81}, "method": "Learned potentials made this structure. NEP89 quenched the two films, and PET-MAD relaxed them, and then, with every mass set to 25 u, melted the middle of the stack at 5000 K, held it at 3200 K for 4.5 ps, cooled it to 1400 K in 9 ps and then to 100 K, and relaxed it. r²SCAN at 500 eV (PAW, Γ point, dipole correction) then relaxed it for up to 12 steps, towards 0.12 eV/Å. Atoms tagged 0 stayed where the potentials put them, and those tagged 2 moved as one body. The undoped stacks' and crystalline oxides' values were calculated beforehand in the DFT code, with the same PAW files. A threshold shift is the vacuum step of a blank, which is the same stack with a layer of HfO₂, less this stack's. In trials with Tc alone, no chain of bonds joined the silica to the hafnia in 8 of 11 cells. The shift of such a cell is that of two separate faces with the oxide between them, and not of a bonded gate stack.", "check_against_measurements": "This method missed its check: for six elements, differences between mean shifts were 0.32 V off, where 0.25 was allowed and predicting no change gives 0.44. That supports a large change's direction, and not its size. The other quantities are unchecked. No measured shift was compared for Ce. No measured shift was compared for Tc.", "limits": "There is no silicon channel, gate metal or fixed charge, and the layer was put at the interface by hand. The potentials have no explicit long-range electrostatics. PET-MAD's energies favour large dipoles more than r²SCAN's do, so it probably exaggerates differences between layers. The slab's free faces can set its gap. The melt's height is fixed by an assumed volume for each oxide, which the added thickness mostly repeats.", "note": "This is one small glass. Its step scatters from glass to glass by 0.6 to 1.2 V, depending on the layer, so only the mean of many is a prediction. A state's shares are as the DFT code divides it among the atoms, and another division would give other shares.", "zero_of_the_shifts": "The blank only adds HfO₂ to HfO₂, which should shift nothing, yet its vacuum step lies 0.26 ± 0.05 V from that of the stack with no layer, for an unknown cause. So the zero of these shifts is unsure by about that much, and those from the blank were mostly more negative than the measured ones.", "threshold_shift_of_all_cells_V": {"mean": -0.52, "standard_error": 0.061, "cells": 114, "mean_from_the_stack_with_no_layer": -0.253}, "r2SCAN": {"vacuum_step_hafnia_less_silica_eV": -0.249, "slab_gap_eV": 0.207, "highest_filled_state_shares": {"O": 0.95, "Si": 0.0, "Hf": 0.05, "Tc": 0.0, "Ce": 0.0}, "lowest_empty_state_shares": {"O": 0.5, "Si": 0.02, "Hf": 0.0, "Tc": 0.47, "Ce": 0.01}, "threshold_shift_V": -1.647, "largest_force_left_eV_per_angstrom": 0.168, "dopants": {"Ce": {"effective_coordination_number": 5.26, "oxygen_bond_angstrom": 2.227, "share_of_its_oxygens_on_Si": 0.27, "share_of_its_oxygens_on_Hf": 0.5}, "Tc": {"effective_coordination_number": 4.16, "oxygen_bond_angstrom": 1.739, "share_of_its_oxygens_on_Si": 0.22, "share_of_its_oxygens_on_Hf": 0.33}}, "Si_O_Si_bridges": 43, "oxygens_on_one_Si": 10, "O_O_bonds": 0}, "structure_from_the_learned_potentials": {"cell_angstrom": [10.5, 10.5, 30.0], "elements": "O O O O Si Si O Si Si Si Si O O Si O O O O Si O O O Si O O O Si Si O Si Si Si Si O O O O Si O O O Si O Si O O O O Si O O O O O O Si Si O Si O O O O O Si O O O O Si O O Hf O O O O O O O O O O O O O O Hf O Hf O Hf O O Hf O O O O O Hf Hf O Hf O O O O O Hf O Hf Hf Hf O Hf O Hf O Hf O O O O O O Hf Hf Hf O Hf O O O Hf Hf Hf O O O O Hf Hf O O O O O Tc O O O Ce O O O Ce O Ce Ce Ce Tc O O Ce O O O O O O", "tags": "111001101011111101001001001001000101011101111011100000110100111010100101112111121122211222112212121121212222222112221212121211122212112121121112111111111111111111111111111", "positions_angstrom": [[1.507, 3.315, 10.525], [10.282, 4.242, 12.239], [9.71, 0.648, 14.487], [1.158, 9.436, 7.189], [10.282, 9.322, 7.996], [5.989, 5.275, 13.307], [10.295, 2.445, 17.196], [3.871, 9.848, 6.504], [0.57, 2.891, 11.79], [7.702, 5.45, 6.455], [3.806, 0.179, 9.389], [3.49, 4.953, 11.724], [1.301, 6.026, 10.627], [7.095, 2.773, 14.191], [4.749, 7.131, 10.859], [7.538, 0.816, 10.862], [6.388, 6.367, 6.256], [1.858, 8.393, 11.247], [8.786, 3.986, 8.848], [4.925, 8.612, 6.334], [10.213, 4.605, 9.136], [4.45, 1.598, 8.825], [5.206, 7.167, 7.017], [7.084, 8.61, 10.534], [5.641, 7.363, 8.582], [8.546, 9.056, 5.416], [3.163, 5.394, 13.263], [4.771, 2.083, 7.312], [7.656, 3.997, 5.721], [1.192, 4.704, 9.757], [1.164, 9.407, 5.578], [3.706, 4.853, 7.912], [9.131, 0.048, 5.819], [4.686, 4.889, 9.269], [3.899, 6.18, 6.976], [8.006, 3.395, 10.148], [9.299, 10.493, 7.448], [8.291, 2.224, 11.241], [7.322, 6.006, 13.773], [5.605, 7.513, 16.507], [9.624, 7.906, 7.535], [7.445, 9.841, 11.534], [1.42, 2.266, 12.993], [10.04, 9.997, 13.381], [4.888, 9.69, 10.09], [0.422, 7.996, 5.17], [2.451, 0.284, 10.286], [6.022, 5.067, 11.677], [4.726, 5.487, 10.786], [3.931, 3.467, 7.08], [6.352, 2.299, 7.18], [4.395, 0.877, 6.269], [0.125, 0.099, 5.112], [2.744, 9.601, 5.319], [10.105, 7.101, 12.253], [1.15, 7.058, 11.821], [9.46, 7.758, 5.899], [8.648, 9.606, 12.559], [7.792, 2.586, 6.526], [8.871, 6.288, 5.679], [4.607, 6.078, 13.782], [7.82, 2.683, 12.734], [6.469, 1.274, 14.556], [8.246, 1.367, 5.536], [5.576, 8.213, 9.978], [8.867, 2.793, 7.737], [0.55, 10.349, 12.146], [2.251, 5.004, 8.611], [7.91, 5.144, 8.061], [1.223, 9.807, 10.787], [3.472, 9.816, 8.092], [0.132, 9.543, 9.574], [1.271, 2.674, 18.725], [3.756, 6.537, 18.609], [1.45, 9.528, 24.885], [0.26, 2.634, 20.55], [2.344, 3.169, 16.99], [0.358, 6.105, 20.559], [5.966, 0.686, 20.198], [6.693, 6.03, 24.888], [1.788, 8.022, 19.241], [7.305, 8.993, 14.871], [1.765, 7.778, 23.068], [9.508, 9.533, 24.836], [9.504, 6.037, 24.843], [4.576, 9.662, 14.882], [0.177, 4.529, 18.661], [5.545, 0.78, 24.457], [4.295, 4.288, 22.875], [8.137, 6.034, 23.366], [3.169, 9.571, 21.297], [4.022, 0.694, 20.522], [4.295, 0.781, 22.87], [7.02, 4.282, 23.072], [3.975, 4.25, 20.786], [7.019, 0.782, 23.072], [8.324, 3.845, 19.032], [4.251, 6.04, 24.833], [8.43, 5.997, 21.28], [3.715, 9.831, 18.922], [5.549, 4.282, 24.46], [7.119, 2.403, 19.645], [7.019, 7.782, 23.075], [3.819, 7.948, 20.242], [1.768, 0.78, 23.068], [9.547, 0.782, 22.882], [9.507, 2.532, 24.837], [6.694, 9.532, 24.888], [1.765, 4.284, 23.062], [2.883, 9.53, 23.352], [4.252, 9.533, 24.825], [9.923, 0.689, 20.739], [9.695, 7.759, 20.805], [0.302, 0.78, 24.463], [9.546, 4.284, 22.883], [5.544, 7.781, 24.461], [5.915, 2.002, 17.742], [0.303, 4.281, 24.464], [8.547, 0.81, 19.201], [0.3, 7.779, 24.466], [8.26, 2.572, 21.272], [1.449, 6.027, 24.886], [0.255, 9.439, 20.955], [1.45, 2.534, 24.879], [0.862, 0.639, 19.026], [3.193, 2.434, 21.248], [1.976, 9.641, 18.008], [2.885, 6.032, 23.355], [8.135, 9.532, 23.364], [4.252, 2.533, 24.824], [9.535, 4.401, 20.624], [6.693, 2.532, 24.884], [1.28, 0.448, 16.44], [8.502, 7.93, 19.179], [8.137, 2.532, 23.363], [0.734, 7.737, 15.837], [2.884, 2.533, 23.35], [5.618, 3.639, 20.033], [8.267, 9.58, 21.246], [9.547, 7.779, 22.882], [7.504, 5.623, 17.265], [1.688, 5.982, 18.962], [7.189, 9.533, 19.55], [4.294, 7.78, 22.872], [2.804, 4.349, 14.395], [5.856, 3.793, 13.992], [7.998, 3.18, 15.424], [6.062, 9.873, 12.518], [4.334, 2.572, 17.226], [3.237, 6.139, 21.149], [10.398, 8.825, 17.227], [7.497, 9.683, 17.471], [9.455, 5.574, 13.607], [9.873, 1.932, 11.224], [1.962, 6.53, 13.188], [2.542, 4.198, 19.417], [9.17, 4.389, 16.924], [1.59, 6.142, 16.922], [1.509, 2.625, 15.089], [7.78, 7.609, 16.994], [3.922, 6.55, 16.483], [6.089, 10.03, 14.314], [0.168, 8.772, 14.241], [4.056, 1.778, 15.753], [9.67, 0.426, 16.786], [3.463, 1.862, 18.704], [2.57, 8.459, 16.4], [9.519, 6.575, 15.737], [4.699, 4.226, 17.009], [5.711, 8.288, 19.962], [10.496, 4.176, 15.031]]}, "structure_after_r2SCAN": {"cell_angstrom": [10.5, 10.5, 30.0], "elements": "O O O O Si Si O Si Si Si Si O O Si O O O O Si O O O Si O O O Si Si O Si Si Si Si O O O O Si O O O Si O Si O O O O Si O O O O O O Si Si O Si O O O O O Si O O O O Si O O Hf O O O O O O O O O O O O O O Hf O Hf O Hf O O Hf O O O O O Hf Hf O Hf O O O O O Hf O Hf Hf Hf O Hf O Hf O Hf O O O O O O Hf Hf Hf O Hf O O O Hf Hf Hf O O O O Hf Hf O O O O O Tc O O O Ce O O O Ce O Ce Ce Ce Tc O O Ce O O O O O O", "tags": "111001101011111101001001001001000101011101111011100000110100111010100101112111121122211222112212121121212222222112221212121211122212112121121112111111111111111111111111111", "positions_angstrom": [[1.487, 3.452, 10.664], [10.169, 4.442, 12.292], [9.545, 0.517, 14.449], [1.158, 9.436, 7.189], [10.282, 9.322, 7.996], [6.131, 5.36, 13.28], [10.156, 2.948, 17.244], [3.871, 9.848, 6.504], [0.468, 3.086, 11.887], [7.702, 5.45, 6.455], [3.782, 0.201, 9.38], [3.572, 4.943, 11.691], [1.416, 6.141, 10.511], [7.171, 2.727, 14.196], [4.783, 7.117, 10.868], [7.676, 0.779, 10.657], [6.388, 6.367, 6.256], [2.044, 8.555, 11.094], [8.786, 3.986, 8.848], [4.925, 8.612, 6.334], [10.207, 4.613, 9.169], [4.45, 1.598, 8.825], [5.206, 7.167, 7.017], [7.063, 8.603, 10.48], [5.641, 7.363, 8.582], [8.546, 9.056, 5.416], [3.256, 5.512, 13.188], [4.771, 2.083, 7.312], [7.656, 3.997, 5.721], [1.196, 4.758, 9.77], [1.164, 9.407, 5.578], [3.706, 4.853, 7.912], [9.131, 0.048, 5.819], [4.721, 4.886, 9.245], [3.899, 6.18, 6.976], [7.964, 3.405, 10.132], [9.299, 10.493, 7.448], [8.288, 2.214, 11.185], [7.456, 6.156, 13.68], [5.479, 8.274, 16.647], [9.624, 7.906, 7.535], [7.511, 9.856, 11.384], [1.218, 2.374, 13.102], [9.994, 9.952, 13.323], [4.833, 9.683, 10.103], [0.422, 7.996, 5.17], [2.414, 0.431, 10.228], [6.108, 5.063, 11.658], [4.803, 5.47, 10.766], [3.931, 3.467, 7.08], [6.352, 2.299, 7.18], [4.395, 0.877, 6.269], [0.125, 0.099, 5.112], [2.744, 9.601, 5.319], [10.275, 7.355, 11.969], [1.341, 7.22, 11.654], [9.46, 7.758, 5.899], [8.623, 9.532, 12.469], [7.792, 2.586, 6.526], [8.871, 6.288, 5.679], [4.721, 6.122, 13.716], [7.716, 2.434, 12.698], [6.204, 1.35, 14.569], [8.246, 1.367, 5.536], [5.541, 8.217, 9.96], [8.867, 2.793, 7.737], [0.533, 10.357, 12.127], [2.251, 5.004, 8.611], [7.91, 5.144, 8.061], [1.23, 9.91, 10.741], [3.472, 9.816, 8.092], [0.116, 9.584, 9.57], [1.111, 3.27, 18.73], [3.682, 7.106, 18.648], [1.186, 10.165, 24.794], [0.035, 3.271, 20.499], [2.222, 3.75, 16.965], [0.099, 6.748, 20.489], [5.773, 1.324, 20.093], [6.428, 6.667, 24.797], [1.677, 8.623, 19.159], [7.06, 9.123, 14.713], [1.5, 8.415, 22.977], [9.243, 10.17, 24.744], [9.24, 6.674, 24.752], [4.379, 9.672, 14.483], [-0.005, 5.159, 18.58], [5.28, 1.418, 24.366], [4.03, 4.925, 22.784], [7.872, 6.671, 23.275], [2.909, 10.228, 21.211], [3.824, 1.333, 20.464], [4.03, 1.418, 22.779], [6.756, 4.92, 22.981], [3.791, 4.885, 20.72], [6.755, 1.419, 22.981], [8.126, 4.454, 18.93], [3.986, 6.677, 24.742], [8.163, 6.611, 21.172], [3.579, 10.434, 18.869], [5.284, 4.919, 24.369], [6.889, 3.037, 19.581], [6.754, 8.419, 22.984], [3.638, 8.594, 20.256], [1.503, 1.418, 22.977], [9.282, 1.419, 22.791], [9.242, 3.169, 24.746], [6.429, 10.169, 24.797], [1.501, 4.921, 22.972], [2.618, 10.167, 23.261], [3.987, 10.17, 24.734], [9.718, 1.297, 20.673], [9.401, 8.373, 20.74], [0.038, 1.417, 24.372], [9.282, 4.921, 22.792], [5.28, 8.418, 24.37], [5.726, 2.674, 17.682], [0.038, 4.918, 24.373], [8.358, 1.434, 19.099], [0.036, 8.416, 24.375], [8.023, 3.212, 21.185], [1.184, 6.664, 24.795], [-0.001, 10.02, 20.842], [1.185, 3.171, 24.788], [0.785, 1.251, 19.083], [2.981, 3.081, 21.151], [1.822, 10.3, 17.993], [2.621, 6.669, 23.264], [7.87, 10.169, 23.273], [3.988, 3.17, 24.733], [9.297, 5.024, 20.544], [6.429, 3.169, 24.793], [1.159, 1.058, 16.381], [8.231, 8.52, 19.078], [7.872, 3.169, 23.272], [0.601, 8.22, 16.013], [2.619, 3.17, 23.259], [5.446, 4.31, 19.975], [8.013, 10.21, 21.125], [9.283, 8.416, 22.791], [7.204, 6.023, 16.974], [1.525, 6.578, 19.015], [6.966, 10.182, 19.425], [4.03, 8.417, 22.781], [2.712, 4.507, 14.268], [6.104, 3.925, 14.067], [8.114, 2.838, 15.474], [6.096, 10.119, 12.344], [4.131, 3.173, 17.121], [2.928, 6.753, 21.052], [10.245, 9.459, 17.229], [7.432, 10.297, 17.291], [9.644, 6.109, 13.569], [9.877, 2.056, 11.233], [2.134, 6.713, 13.011], [2.393, 4.804, 19.329], [8.967, 4.8, 16.847], [1.579, 6.678, 16.932], [1.379, 2.946, 15.143], [7.616, 8.019, 16.982], [3.82, 7.178, 16.578], [5.911, 10.173, 14.092], [0.098, 8.66, 14.125], [3.873, 2.224, 15.726], [9.288, 0.973, 16.721], [3.309, 2.451, 18.649], [2.422, 9.048, 16.39], [9.427, 6.995, 15.97], [4.506, 4.805, 16.722], [5.528, 8.963, 19.972], [10.292, 4.642, 15.005]]}, "run_times": ["melt and quench of 2 cells with the learned potential PET-MAD, 64 runs (171 atoms): 2,659 to 7,281 s each on 4 vCPUs (AMD EPYC, Intel Xeon).", "r²SCAN relaxation, 127 runs (171 atoms): 703 to 15,956 s each on 16 vCPUs (AMD EPYC, Intel Xeon).", "HSE06 single point, 4 runs (171 atoms): 905 to 3,491 s each on 16 vCPUs (AMD EPYC, Intel Xeon).", "r²SCAN relaxation, with no result as it passed its time limit: 21,604 s on 16 vCPUs (AMD EPYC)."]}